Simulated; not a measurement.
{"formula": "Ba3Er4O9", "space_group": "R32", "property": "electronic permittivity and Born charges", "method": {"name": "HSE06 perturbation theory, with the ions held, on the structure from r²SCAN", "program": "our DFT code", "known_error": "In our tests of HSE06 on 19 crystals without moments, the electronic permittivity was typically 2% from the measured one, and at worst 35% too low, but no tested crystal had 4f in the core."}, "notes": ["The indices and the reflectance, at normal incidence, hold well below the gap and above the vibrations, and the polarisability is by Clausius and Mossotti's relation. A single permittivity is a mean over directions, and the single index and the reflectance follow from the mean electronic permittivity. The principal indices are listed lowest first, and the birefringence is their spread.", "Tensors have x along a and y in the plane of a and b, and a Born tensor is that of the atom at its site's listed position, with a row for each direction of the field. An element's sites are numbered in the structure's order.", "The structure's stability wasn't tested in HSE06.", "The remaining notes are on the crystal's structure and ground state.", "A measured crystal that otherwise matches it is reported with a distortion to a lower symmetry, which the calculated one lacks.", "Er is calculated as trivalent, with its 4f electrons held in the core, so their moment and levels are left out. Its PAW file is pslibrary's, regenerated with an added f projector that was set by agreement with VASP.", "The gap in r²SCAN is usually too narrow, but the 4f levels that are left out, above all Pr's and Tb's, can really lie inside a wide gap, and make the real one narrower still."], "values": {"electronic_permittivity": 3.7, "refractive_index": 1.92, "principal_refractive_indices": [1.915, 1.915, 1.941], "birefringence": 0.026, "reflectance_below_the_gap": 0.1, "electronic_polarisability_Å3_per_formula_unit": 29.9, "electronic_permittivity_tensor": [[3.67, 0, 0], [0, 3.67, 0], [0, 0, 3.77]], "born_charges_e": [{"site": "Ba1", "mean": 2.73, "tensor": [[2.92, 0, 0], [0, 2.92, 0], [0, 0, 2.35]]}, {"site": "Ba2", "mean": 2.66, "tensor": [[2.81, -0.01, 0], [0.01, 2.81, 0], [0, 0, 2.36]]}, {"site": "Er1", "mean": 3.37, "tensor": [[3.14, 0.01, 0], [-0.01, 3.14, 0], [0, 0, 3.85]]}, {"site": "Er2", "mean": 3.85, "tensor": [[3.65, -0.05, 0], [0.05, 3.65, 0], [0, 0, 4.24]]}, {"site": "O1", "mean": -2.59, "tensor": [[-2.14, 0, 0], [0, -3.04, -0.39], [0, -0.54, -2.59]]}, {"site": "O2", "mean": -2.45, "tensor": [[-2.62, -0.47, 0.49], [-0.48, -2.16, 0.15], [0.49, 0.06, -2.58]]}]}, "structure": {"cell": {"a": 6.041, "c": 25.128}, "sites": [["Ba", "3a", 0, 0, 0], ["Ba", "6c", 0, 0, 0.4177], ["Er", "6c", 0, 0, 0.1569], ["Er", "6c", 0, 0, 0.2819], ["O", "9d", 0.5569, 0, 0], ["O", "18f", 0.0132, 0.4536, 0.4438]], "relaxed_in": "r²SCAN", "starting_structure": "a measured one from the Crystallography Open Database"}, "ground_state": {"method": "r²SCAN", "program": "our DFT code", "energy_above_hull_meV_per_atom": 11, "magnetic_order_without_4f_moments": "none"}, "notes_on_the_results": {"notes": ["The remaining notes are on the crystal's structure and ground state.", "The crystal's relaxation began in space group R3 with 16 atoms in the primitive cell, and ended within 0.03 Å of the higher symmetry of space group R32."]}, "run_times": {"this_property": ["Our DFT code, HSE06 single point (16 atoms, 16 k-points): 44 s on 16 vCPUs (AMD EPYC).", "Our DFT code, HSE06 DFPT permittivity and Born charges with their ground state (16 atoms, 16 k-points): 3.1 min on 16 vCPUs (AMD EPYC).", "Together these used 61 vCPU-minutes."]}}